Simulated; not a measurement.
{"formula": "Pb3Ga3Ge2SbO14", "space_group": "P321", "property": "barrier to an ion's migration", "of": {"ion": "Pb", "charge": 2, "mechanism": "vacancy", "path": "the easiest that leads in all three directions"}, "method": {"name": "r²SCAN in a supercell, on paths from nudged elastic bands in the learned potential PET-MAD", "program": "The DFT code, with UPET 0.3.1 and ASE 3.30 for the paths", "known_error": "For doubly charged ions in crystals without moments we have compared only four barriers with measurements, which plain r²SCAN missed by 0.1 to 0.3 eV, three of them too low."}, "notes": ["The barrier is the least energy, above the lowest form of one isolated vacancy, at which the hops that were found join into one network in three directions. The energy to make the vacancy, its binding to other defects, and zero-point motion are left out.", "The supercell has 69 atoms and repeats every 9.9 Å, with the crystal's lattice held. The vacancy is made by removing Pb²⁺, against a uniform background charge, so no polaron goes with it.", "The potential's own figures and the size corrections come from structures that the learned potential PET-MAD relaxed and DFT didn't. The potential was trained on r²SCAN, and has no notion of charge.", "Each energy has its own size correction, for the strain between the defect and its periodic copies, which the potential finds in a cell of 276 atoms. By a sum over point charges, the charge's interaction with its copies makes the barrier too high by about 0.9 eV divided by the static permittivity, which wasn't calculated.", "The search follows a limited number of forms and hops, and can miss a lower path.", "Fixed settings of the search for hops, unless a run says otherwise: BFGS relaxes the defect's forms to 0.015 eV/Å or for 150 steps, whichever comes first. Each hop is first relaxed halfway along, in up to 5 of the roomiest ways past the atoms in between. Only hops that may bear on a barrier, and a few more, get a band, by one of those ways. Another way gets one only if its middle lies below that band's top, so a lower way can be missed. A band starts with 5 to 9 images between its ends, and has springs of 1 eV/Å² and the improved tangent. FIRE moves it to 0.3 eV/Å or for 25 steps, and then, with its top image climbing and looser limits for the others, to 0.04 eV/Å or for 80 steps. A band that passes a resting place is split there. A top image that hasn't settled is then moved on its own, by BFGS. A hop is given up if its ends relax to other places, if over 0.12 eV/Å is left on its top image, or if an atom jumps over 2.2 Å between images. In a larger cell BFGS relaxes each form and saddle to 0.01 eV/Å or for 110 steps, with a saddle kept from moving along its unstable mode, or along its band if none is found. It counts as lost there if its fastest atom's distance to one of its 4 nearest neighbours changes by over 0.3 Å. Any band still running 120 minutes into the search is stopped, and so is any relaxation at 180 minutes.", "Fixed settings of the denser bands in PET-MAD: up to 12 hops that still have no saddle, and may decide the easiest path or the barrier that was asked for, get such bands from two starts, and keep the lower. Those have 7 to 35 images between their ends, whatever number the run has set, and springs of 5 eV/Å². FIRE moves them whole for up to 250 steps, and only then do their top images climb, by BFGS. They are given up 220 minutes into the search, and in this potential the search's other two limits on time are 180 minutes longer than usual.", "Fixed settings of DFT's correction of a hop: it takes up to 10 quasi-Newton steps, which start from the potential's force constants and move no atom over 0.2 Å. They end once the next is predicted to change the energy by under 0.02 eV, or 0.06 after the last that is allowed, and that change is added. A saddle whose first forces reach 0.15 eV/Å (rms) is also tested by a step off it, if any step is left.", "The values leave out spin–orbit coupling.", "The remaining notes are on the crystal's structure and ground state.", "The gap in r²SCAN is typically 20 to 30% too narrow, by our tests.", "With spin–orbit coupling a gap in r²SCAN is usually too narrow, so it needn't be nearer the real one than the gap without."], "values": {"barrier_in_all_three_directions_eV": 2.56, "hops_calculated_in_DFT": [{"between": "two Pb sites", "length_Å": 5.13, "direction": "along c", "saddle_above_the_lowest_form_eV": 2.56}], "neighbours_of_the_moving_ion": {"at_the_limiting_saddle": "4 O at 2.30 to 2.55 Å, 2 more O at 2.69 Å and 2 Ge at 2.93 to 2.97 Å", "nearest_other_atom_there": "Ga at 3.03 Å", "nearest_O_there_had_they_not_moved": "2.24 to 2.40 Å", "nearest_O_when_it_is_on_its_lattice_site": "8 at 2.51 to 2.90 Å"}, "size_correction_in_the_barrier_eV": -0.04, "by_the_learned_potential_alone": {"barrier_in_all_three_directions_eV": 2.58, "energies_along_the_limiting_hop_without_size_correction_eV": [0.0, 0.19, 1.11, 2.15, 2.53, 2.63, 2.51, 2.07, 1.01, 0.18, 0.0], "limiting_hop_bows_by_Å": 0.5}}, "structure": {"cell": {"a": 8.465, "c": 5.126}, "sites": [["Pb", "3e", 0.4207, 0, 0], ["Ga", "3f", 0.7523, 0, 0.5], ["Ge", "2d", "1/3", "2/3", 0.4758], ["Sb", "1a", 0, 0, 0], ["O", "2d", "1/3", "2/3", 0.8114], ["O", "6g", 0.0903, 0.2164, 0.7692], ["O", "6g", 0.1655, 0.7041, 0.3308]], "relaxed_in": "r²SCAN", "starting_structure": "a calculated one from the Materials Cloud three-dimensional crystals database, as copied in the data set Massive Atomic Diversity"}, "ground_state": {"method": "r²SCAN", "program": "dft", "energy_above_hull_meV_per_atom": 0, "magnetic_order": "none"}, "notes_on_the_results": {"notes": ["The path also needs 1 other kind of hop, with a lower saddle, which this calculation left to the potential.", "On the potential's vacancy and saddle, r²SCAN found forces of 0.16 eV/Å (rms). Relaxing them in r²SCAN moved atoms by up to 0.15 Å. That took 2 steps for the vacancy and 1 step for the saddle.", "Of 5 candidate hops, the potential has a finished band for 3. The search dropped 1 of the 5 beforehand, for lying over about 5 eV halfway or for sliding to another resting place. With no correction for the cell's size, it has the limiting hop's top at 2.63 eV. The lowest hops that this calculation left to the potential are one of 4.39 Å in the ab plane, with its top at 1.87 eV; one of 6.17 Å along ⟨1 −1 0⟩, at 3.10 eV. Those with no finished band include one of 6.75 Å, whose roughly relaxed middle lies at 4.56 eV.", "The easiest path, which crosses the crystal in the ab plane, takes 1.78 eV, by a calculation that rests partly on structures which only the potential relaxed.", "In the supercell the potential has 1.87 eV for the saddle that limits its own easiest path, and on the same structures, with no atom moved, a second potential, PET-OMat, has 1.71 eV."]}, "run_times": {"this_property": ["The learned potential PET-MAD, relaxations and nudged elastic bands for a vacancy's hops, then single points of the smaller cell in PET-OMat (68 atoms, at least 3 paths, minima and saddles relaxed again with 275 atoms): 9.7 min on 16 vCPUs (AMD EPYC).", "The learned potential PET-MAD, finite-difference Hessian to precondition DFT's steps, 2 runs (68 atoms): 56 to 72 s each on 4 vCPUs (AMD EPYC).", "r²SCAN single point, 6 runs (68 atoms, 1 k-point, charged cell): 23 to 32 s each on 4 vCPUs (Intel Xeon), summing to 2.7 min.", "Together these used 2.9 vCPU-hours."]}}